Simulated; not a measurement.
{"material": "amorphous Sb₅₇Se₄₃", "nominal_atomic_percent": {"Sb": 57.0, "Se": 43.0}, "how_its_cells_were_made": "A learned potential (a NEP) cooled 6 melts of about 100 atoms (starting temperature 1200 K) at 0.7 to 2.1 K/ps, under 0.3 GPa, and another, PET-MAD, annealed them. VASP, in r²SCAN+rVV10 without spin, then relaxed each glass's atoms and volume at 0 K. The melts were cooled under a load, which was chosen to bring six trial glasses near their measured densities. So fast a quench leaves more disorder than a real glass has, and the composition may really crystallise or unmix.", "cell": "Number 6 of 6. One cell's values scatter about the glass's.", "atoms_in_the_cell": {"Sb": 58, "Se": 44}, "structure": {"method": "A learned potential's quench, last relaxed in r²SCAN+rVV10 by our DFT code.", "cubic_cell_side_angstrom": 14.646, "positions_angstrom": {"Sb": [[4.93, 13.1, 10.62], [4.76, 2.59, 2.7], [10.88, 8.82, 5.31], [2.36, 4.65, 13.95], [0.71, 11.64, 5.77], [1.71, 11.77, 1.79], [1.13, 0.34, 9.11], [3.24, 7.22, 12.76], [12.25, 0.15, 5.02], [7.58, 0.72, 12.74], [3.56, 13.71, 8.17], [9.46, 11.42, 12.72], [1.0, 8.86, 13.38], [4.29, 3.05, 12.44], [3.85, 10.42, 10.87], [8.67, 1.11, 2.37], [14.31, 5.96, 7.63], [7.58, 8.33, 3.46], [1.9, 11.59, 12.63], [7.0, 4.68, 4.02], [1.28, 2.75, 6.07], [13.37, 9.58, 2.42], [8.9, 4.01, 7.73], [4.12, 4.94, 7.06], [12.18, 2.88, 10.8], [4.55, 9.38, 7.11], [9.41, 4.74, 1.5], [2.75, 0.51, 12.63], [1.35, 8.87, 1.64], [13.4, 3.98, 0.06], [4.77, 14.42, 14.58], [6.33, 9.36, 12.83], [8.87, 11.81, 6.05], [3.71, 5.19, 1.83], [11.12, 11.76, 0.47], [8.52, 5.92, 12.49], [0.22, 5.46, 2.11], [12.28, 13.71, 11.11], [13.34, 0.32, 1.09], [7.27, 12.5, 9.04], [1.26, 5.11, 9.99], [3.0, 0.39, 2.17], [9.99, 9.52, 10.2], [1.23, 1.52, 0.25], [12.6, 6.83, 3.1], [12.9, 10.53, 8.35], [14.04, 7.86, 11.06], [6.53, 0.31, 6.21], [8.94, 1.35, 9.11], [6.86, 6.85, 9.07], [12.24, 3.13, 4.7], [2.42, 11.04, 8.2], [3.24, 11.75, 4.29], [4.71, 8.31, 0.37], [10.9, 7.13, 0.74], [3.14, 8.85, 4.63], [0.12, 2.84, 3.38], [8.3, 11.99, 3.11]], "Se": [[11.4, 3.08, 1.6], [5.72, 6.51, 5.26], [1.71, 5.75, 6.02], [12.2, 0.82, 9.16], [8.32, 8.86, 5.96], [6.71, 14.18, 3.11], [8.66, 8.29, 13.67], [12.46, 9.56, 14.56], [4.08, 7.29, 8.71], [14.16, 13.94, 3.39], [3.68, 11.63, 0.0], [12.15, 5.84, 13.46], [10.74, 11.88, 9.04], [6.12, 6.49, 11.58], [0.68, 8.51, 8.96], [8.03, 2.81, 5.55], [7.37, 9.98, 9.69], [6.56, 4.3, 8.78], [0.08, 3.23, 11.34], [0.51, 0.11, 6.56], [0.56, 9.07, 5.21], [6.13, 10.49, 3.07], [13.26, 3.43, 7.2], [2.91, 3.4, 9.03], [9.24, 0.16, 0.02], [11.67, 11.26, 5.5], [6.13, 12.24, 6.57], [11.4, 8.35, 8.1], [9.14, 14.52, 6.39], [7.26, 11.53, 14.04], [12.79, 10.09, 11.1], [5.84, 2.43, 14.51], [12.41, 1.21, 12.74], [9.6, 6.38, 10.22], [13.33, 12.84, 14.24], [9.41, 5.73, 3.93], [0.02, 12.83, 10.06], [8.73, 2.69, 11.46], [6.33, 0.99, 8.82], [9.16, 13.66, 11.37], [5.99, 6.08, 0.86], [9.9, 9.43, 2.71], [3.91, 2.6, 5.29], [10.61, 14.13, 3.0]]}}, "density": {"method": "The volume that VASP's r²SCAN+rVV10 gave after the learned potential's quench.", "known_error": "It was about 4% under the measured density in 32 chalcogenide glasses and films.", "g_per_cm3": 5.57}, "thermal_conductivity": {"method": "Calculated by the harmonic theory of Allen and Feldman, in r²SCAN+rVV10 without spin, by our plane-wave PAW DFT code. That relaxed the cell's atoms again at its volume, to 0.003 eV/Å, and found its force constants by perturbation theory, at 300 eV and Γ. They were interpolated to 4×4×4 wavevectors. The long-ranged forces of the Born charges are left out in this cell, and the levels there are smeared by 0.05 eV. A mode's diffusivity sums its couplings to the others by the heat flux, and we gave that sum's delta function a Gaussian's standard deviation of 0.32 meV, which is four spacings of the lower half of the modes. The modes have Bose–Einstein statistics, and the structure is frozen at every temperature. Anharmonicity, the long free paths of sound waves, any electrons' heat and a film's interfaces are left out.", "known_error": "It usually reads low, and it failed its check on changes. For about 35 chalcogenide glasses and films at room temperature, it gave a median of about 0.75 of the measured value, and 0.6 to 1.15 for eight in ten. Most bulk selenides read about 0.7, as did Ge₂Sb₂Te₅, the best-measured film, while one laboratory's films and two Te-rich glasses mostly read high. It followed the changes among bulk Ge–Ga–Se glasses, but among like tellurides it did worse than assuming none. Other temperatures are unchecked, and many such glasses soften or crystallise below 600 K.", "at_300_k_w_per_m_k": 0.173, "along_x_y_and_z_at_300_k_w_per_m_k": [0.161, 0.19, 0.168], "by_temperature_w_per_m_k": {"100 K": 0.159, "150 K": 0.167, "200 K": 0.171, "250 K": 0.172, "300 K": 0.173, "400 K": 0.174, "500 K": 0.174, "600 K": 0.175}, "notes_on_the_results": {"cautions": ["Its response to a field was very uneven, or off by over 10% by the program's estimate, so it was run again without the field."]}}, "notes_on_the_results": {"remarks": ["1 of the 6 melts showed Bragg peaks at first, and ended amorphous only when cooled again, faster."]}, "run_times": ["r²SCAN+rVV10 relaxation, perturbation theory with a field and Allen–Feldman sums in our DFT code (102 atoms): 1,137 s on 16 vCPUs (AMD EPYC).", "r²SCAN+rVV10 relaxation, perturbation theory and Allen–Feldman sums in our DFT code (102 atoms): 976 s on 16 vCPUs (AMD EPYC)."]}